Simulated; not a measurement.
{"formula": "In2Te3", "space_group": "Imm2", "property": "a calculation that gave no result", "of": {"calculation": "a switching path"}, "method": {"name": "a switching path, for the crystal as relaxed in r²SCAN+rVV10", "program": "The DFT code for the ground state"}, "notes": ["The remaining notes are on the crystal's structure and ground state.", "Without spin–orbit coupling, a narrow gap in r²SCAN+rVV10 of a compound of Sb, Te, Hg or Tl can be too wide as well as too narrow."], "caution": "The crystal's structure or ground state is in some doubt; see the notes after the results.", "structure": {"cell": {"a": 4.377, "b": 13.178, "c": 6.247}, "sites": [["In", "4d", 0, 0.16, 0], ["Te", "2a", 0, 0, 0.2784], ["Te", "4d", 0, 0.3502, 0.2085]], "relaxed_in": "r²SCAN+rVV10", "starting_structure": "a calculated one from the Materials Project"}, "ground_state": {"method": "r²SCAN+rVV10", "program": "dft", "energy_above_hull_meV_per_atom": 9, "magnetic_order": "none"}, "notes_on_the_results": {"notes": ["The polarisation would be the change from a reference, a non-polar structure halfway to the reversed crystal, and each one that DFT was given couldn't be relaxed, or changed too far as it relaxed. The search found only far references, which take a large shear, or a shift of over 1.2 Å for some atom or 0.56 Å as a root mean square. A real crystal may well not switch by so long a route. Of four far references that were found, DFT was given only the nearest two.", "The remaining notes are on the crystal's structure and ground state.", "The crystal lies 9 meV per atom above another structure of this formula, one from our own calculations in space group Cc."]}, "run_times": {"this_calculation": ["The learned potential PET-OMat, screening of polarisation-switching paths (5 atoms, 4 paths): 11 s on 4 vCPUs (Intel Xeon).", "r²SCAN+rVV10 relaxation (5 atoms, 120 k-points, 13 steps): 29 s on 4 vCPUs (AMD EPYC).", "r²SCAN+rVV10 relaxation, 5 runs (5 atoms): from 9 s (512 k-points, 5 steps) to 26 s (560 k-points, 8 steps) on 16 vCPUs (AMD EPYC), summing to 86 s.", "r²SCAN+rVV10 single point (5 atoms, 512 k-points): 12 s on 4 vCPUs (AMD EPYC).", "Together these used 26 vCPU-minutes."]}}